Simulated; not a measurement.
{"property": "capture of carriers at a defect's level", "host": "wurtzite AlN", "formula": "AlN", "space_group": "P6_3mc", "defect": "Zr on a site of Al next to an interstitial N", "symbol": "Zr_Al–N_i", "level": "(0/-1)", "series": ["Capture at the levels of Zr_Al–N_i in wurtzite AlN", "Capture at the (0/-1) level of Zr_Al in wurtzite AlN, alone and with a neighbouring defect", "Capture at the (0/-1) level of N_i in wurtzite AlN, alone and with a neighbouring defect"], "method": "Every value is calculated by DFT, and not measured, in our plane-wave PAW DFT code. Each is under its method's name: the screened hybrid HSE06; DD-r²SCAN, which is r²SCAN with a share of 1/ε∞ = 0.236 of unscreened exact exchange; the middle-range hybrid HISS; or plain r²SCAN, whose gap is too narrow. The cell has 160 sites, on r²SCAN's lattice, with one mean-value k-point and smooth cutoffs centred on 480 eV (HSE06 and HISS) and 510 eV (DD-r²SCAN and r²SCAN). Each charge's start came from a search of many sites, shapes and spins in r²SCAN and HSE06, on an earlier build. HSE06 relaxed those starts. To find two states that a downhill path joins, one charge's structure is then given the other charge and relaxed. Each method relaxed both states at those spins, and followed each along the line through the minima, with closed shells kept unpolarised. Lower electronic states were searched for at both minima's structures, and not at the other points. The points take a looser SCF tolerance than the default, which moved a test's energy by under 0.2 meV. Where the carrier leaves its orbital on the defect, the difference of the two curves is extended as a straight line. Levels have Kumagai and Oba's correction (Phys. Rev. B 89, 195205), and count from that method's own band edges. The ions beyond the cell are added, as a second vibration that a point charge displaces, to the relaxation energies, Huang–Rhys factors, light, barriers and cross-sections. Cross-sections follow Alkauskas, Yan and Van de Walle (Phys. Rev. B 90, 075202), on each method's anharmonic curves. All take HSE06's electron–phonon coupling with the bands within 26 meV of the edge, uncorrected for the cell's charge, and a point charge's Sommerfeld factor at HSE06's harmonic mean mass. That analysis is by our own code. There is no spin–orbit coupling, dispersion term, vibrational entropy or narrowing of the gap by vibrations.", "lab_check": {"result": "This kind missed most of the marks that were set before it was compared with measurements. Only its levels passed. The figures are HSE06's, mostly for Si, Ge and GaN, and no gate oxide or silicon nitride was checked.", "levels": "Passed in HSE06 and DD-r²SCAN, and missed in the other two. 55 of 57 were found, and missed by 0.13 eV on average (10% of the gap), and by up to 0.67. DD-r²SCAN's missed by 0.13, HISS's by 0.18 and r²SCAN's by 0.28. Differences within a host missed by 0.14 eV, which is 90% of their mean size, though those over 0.2 eV had the right sign in 93% of pairs. The only three in oxides (Ga₂O₃ and ZnO) were all about 0.4 eV too shallow (34 to 71% of their depth). HSE06's gaps of GaN and AlN are 8% too narrow, and the other hybrids' 5 to 16% too wide. Oxides' gaps may be further off.", "relaxation_energies": "Missed. 20 were too large by 0.17 eV on average (53% of the measured mean), as an offset and not a factor, and the other hybrids' were larger still. In GaN about 0.07 eV of that comes from how the measured ones are defined. Changes within a host were good to 28%, and those over 0.1 eV had the right sign in 96% of pairs. Ten phonon energies were 37% too low, largely as they leave out the ions beyond the cell.", "light": "Missed. All 16 energies were too low, by 0.45 eV on average (17%; DD-r²SCAN's missed by 12% and HISS's by 11%) and by up to 1.3 in ZnO, though changes over 0.2 eV within a host all had the right sign. Ten widths in GaN were within 11% on average, but their order was unreliable.", "cross_sections": "Missed badly. 30 of 44 got a value. The 16 that release under three times their relaxation energy were off by a median factor of 10, and by up to 10⁵. The other 14 were off by a median factor of about 6,000, and by up to 10¹⁰ or more, nearly all too low, as were all 7 at attractive centres.", "barriers": "Missed. The cross-sections' own had a value for only 11, which missed by 0.02 eV on average, or as much as their size. Of the 16 classical barriers on the curves, 8 were under 0.1 eV, and the rest were 0.12 to 2.3 eV. So a high barrier or a small cross-section here doesn't show that the real capture is slow."}, "known_error": "A random sample, of 69 levels of 25 defects, was repeated in HSE06 in a cell about twice as large, at one k-point. In gaps over 2 eV the levels moved by 0.3% of the gap on average, the relaxation energies by 1.5% of their mean and the barriers by 5% of theirs. In narrower gaps those were 1.3%, 7% and 27%, the last mostly in a few cases. Cross-sections typically moved under twofold, but at worst by over 10⁵ (in Ge). By the later, fuller set of those repeats, about one in nine distances between the minima, and one in seven Huang–Rhys factors, moved by 10% or more. Searching 26 crossings in all coordinates changed their barriers by about 20% of their mean, and lowered 5 by over 0.1 eV. In a small cell, VASP's HSE06 repeated 172 sums of the two relaxation energies to 0.3% of their mean in the wider gaps, and to 0.5% in the narrower. In one more it ended in another electronic state, and was 55% higher. A barrier that rests on an extended curve is rough. Searching 61 defects again, with three times the random moves, found a lower state at 7 of their 183 stable charges (4%).", "definitions": "Q is the mass-weighted distance along the straight line from the higher charge's minimum (x = 0) to the lower's (x = 1). A charge's relaxation energy is its energy at the other's structure above its own minimum. Its phonon energy is from the cell's curvature along Q about that minimum, and its Huang–Rhys factor counts the phonons in its relaxation. A barrier on the curves is the least classical energy at which the two states meet, with the carrier at its band's edge. Tunnelling or a crossing off the line can make a real activation energy far lower, and a repulsive centre's field adds to it. Marcus's is (released − λ)²/4λ, for the mean relaxation energy λ, where the two are within twofold. A capture is inverted if it releases more than the final charge's relaxation energy. Light's energies are vertical ones, between the level and that band's edge. They're given where they lie in the gap and both charges keep the carrier on the defect, and don't show that it glows. A width is at half height, for a Gaussian. It takes one vibration along the line for all those in the cell, and so is narrower than they would give wherever soft and stiff ones both take part. A cross-section is for direct capture by many phonons alone, into one final structure, and is the coefficient over √(3kT/m), with the density-of-states mass. It leaves out capture through excited or hydrogen-like states, other vibrations, Auger capture and light, so a real one can be far larger. The carrier is taken to be in its band, though many oxides trap holes by themselves. A host's atom between the sites, with an empty site beside it, has sometimes just swung aside by about 1 Å, with its bonds whole. A small v is a vacancy.", "notes_with_values_in_HSE06_unless_they_name_another_method": ["Some of these results are doubtful; see the notes after them."], "band_gap_eV": {"HSE06": 5.59, "DD-r²SCAN": 6.65, "HISS": 6.62, "r²SCAN": 4.91}, "level_above_valence_band_eV": {"HSE06": 5.4, "DD-r²SCAN": 5.96, "HISS": 5.94, "r²SCAN": 4.86}, "distance_between_the_minima_u½Å": {"HSE06": 1.73, "DD-r²SCAN": 1.67, "HISS": 1.66, "r²SCAN": 1.65}, "longest_move_of_an_atom_Å": {"HSE06": 0.15, "DD-r²SCAN": 0.15, "HISS": 0.15, "r²SCAN": 0.14}, "part_of_each_relaxation_energy_from_ions_beyond_the_cell_eV": 0.2, "states": [{"charge": 0, "net_spin_μB": 0, "structure_in_HSE06": "One Zr lies on a 4-fold site of Al, with 6 N at 2.04 to 2.83 Å. One N lies 0.78 Å from a 4-fold site of N, with 1 N at 1.46 Å, 2 Al at 1.78 to 1.91 Å and 1 Zr at 2.07 Å. Those two atoms are 2.07 Å apart. Of the host's other atoms, these have drawn apart: Al–N from 1.89 to 2.91 Å.", "relaxation_energy_eV": {"HSE06": 0.74, "DD-r²SCAN": 0.78, "HISS": 0.8, "r²SCAN": 0.75}, "phonon_energy_meV": {"HSE06": 39, "DD-r²SCAN": 42, "HISS": 43, "r²SCAN": 41}, "Huang_Rhys_factor": {"HSE06": 16.0, "DD-r²SCAN": 16.0, "HISS": 16.0, "r²SCAN": 15.0}}, {"charge": -1, "net_spin_μB": 1, "structure_in_HSE06": "One Zr lies on a 4-fold site of Al, with 6 N at 2.12 to 2.71 Å. One N lies 0.78 Å from a 4-fold site of N, with 1 N at 1.46 Å, 2 Al at 1.77 to 1.89 Å and 1 Zr at 2.15 Å. Those two atoms are 2.15 Å apart. Of the host's other atoms, these have drawn apart: Al–N from 1.89 to 2.89 Å.", "relaxation_energy_eV": {"HSE06": 0.69, "DD-r²SCAN": 0.74, "HISS": 0.76, "r²SCAN": 0.66}, "phonon_energy_meV": {"HSE06": 38, "DD-r²SCAN": 41, "HISS": 42, "r²SCAN": 39}, "Huang_Rhys_factor": {"HSE06": 15.0, "DD-r²SCAN": 15.0, "HISS": 15.0, "r²SCAN": 13.0}}], "electron_capture": {"reaction": "Zr_Al–N_i(0) + e⁻ → Zr_Al–N_i(-1)", "centre": "neutral", "energy_released_eV": {"HSE06": 0.2, "DD-r²SCAN": 0.69, "HISS": 0.68, "r²SCAN": 0.05}, "barrier_on_the_curves_eV": {"DD-r²SCAN": 0.0, "HISS": 0.0}, "Marcus's_barrier_eV": {"HSE06": 0.1, "DD-r²SCAN": 0.0, "HISS": 0.0, "r²SCAN": 0.15}, "absorbed_light_that_frees_the_carrier_eV": {"HSE06": 0.94, "DD-r²SCAN": 1.47, "HISS": 1.48, "r²SCAN": 0.8}, "direct_multiphonon_cross_section_at_300_K_cm²": {"HSE06": 4.7e-17, "DD-r²SCAN": 1.5e-15, "HISS": 1.4e-15, "r²SCAN": 3.8e-18}, "its_range_among_the_hybrids_in_decades": 1.5, "in_HSE06": {"coupling_eV_per_u½Å": 0.02, "coupling_taken_at": "Zr_Al–N_i(-1)", "Sommerfeld_factor_at_300_K": 1.0, "coefficient_at_300_K_cm³_per_s": 1e-09, "cross_section_cm²": {"150 K": 2.7e-17, "450 K": 6.7e-17}, "its_activation_energy_near_300_K_eV": 0.02}}, "hole_capture": {"reaction": "Zr_Al–N_i(-1) + h⁺ → Zr_Al–N_i(0)", "centre": "attractive", "energy_released_eV": {"HSE06": 5.4, "DD-r²SCAN": 5.96, "HISS": 5.94, "r²SCAN": 4.86}, "barrier_on_the_curves_eV": {"HSE06": "over 2.5", "DD-r²SCAN": "over 2.5", "HISS": "over 2.5", "r²SCAN": "over 2.5"}, "Marcus's_barrier_eV": {"HSE06": "over 2.5", "DD-r²SCAN": "over 2.5", "HISS": "over 2.5", "r²SCAN": "over 2.5"}, "emitted_light_eV": {"HSE06": 4.66, "DD-r²SCAN": 5.18, "HISS": 5.14, "r²SCAN": 4.11}, "its_width_at_0_K_eV": {"HSE06": 0.49, "DD-r²SCAN": 0.51, "HISS": 0.51, "r²SCAN": 0.5}, "doubts_on_the_cross_section": "In HSE06 the capture releases over three times its relaxation energy, where one vibration gives far too little, and other routes usually take over. An attractive centre often captures much faster through its hydrogen-like states.", "direct_multiphonon_cross_section_at_300_K_cm²": {"HSE06": "under 1e-24", "DD-r²SCAN": "under 1e-24", "HISS": "under 1e-24", "r²SCAN": "under 1e-24"}, "in_HSE06": {"coupling_eV_per_u½Å": 0.016, "coupling_taken_at": "Zr_Al–N_i(0)", "Sommerfeld_factor_at_300_K": 16.0}}, "agreement_between_methods": {"the_level_lies": {"in the gap's upper half": "HSE06, DD-r²SCAN, HISS and r²SCAN"}, "the_lower_barrier_on_the_curves_is": {"the electron's": "HSE06, DD-r²SCAN, HISS and r²SCAN"}, "the_electron's_capture_is": {"not inverted": "HSE06, DD-r²SCAN, HISS and r²SCAN"}, "the_hole's_capture_is": {"inverted": "HSE06, DD-r²SCAN, HISS and r²SCAN"}, "range_of_λ_among_the_hybrids_as_percent_of_its_mean": 8}, "atoms_in_HSE06": {"orbital_that_takes_the_carrier": "By Löwdin's projections at x = 0.5 and one k-point, which can make like atoms differ, it has 67% on Zr1 (mostly d), and 3% on the half of the atoms that is furthest from the defect.", "bonds_and_near_distances_that_change_most_Å_from_0_to_-1": ["N6–Zr1 2.832 → 2.711", "N3–Zr1 2.041 → 2.147", "N1–Zr1 2.068 → 2.151", "Zr1–N2 2.069 → 2.152", "Al4–N3 1.888 → 1.844", "N3–Al3 1.887 → 1.844"], "columns": "atom | place at x = 0, in Å from the defect's middle | move to x = 1, in Å | moments at x = 0 and 1, in μB | Bader charges likewise", "nearest_atoms": ["N1 | 0.27 0.27 0.96 | 0.00 -0.01 -0.04 | 0.00 0.02 | -1.48 -1.52", "Zr1 | -0.27 -0.27 -0.96 | -0.08 0.05 -0.12 | 0.00 0.54 | 2.33 1.97", "N2 | -0.46 -1.00 0.96 | 0.01 0.00 -0.04 | 0.00 0.02 | -1.48 -1.52", "Al1 | -0.24 1.80 1.72 | 0.00 -0.03 -0.02 | 0.00 0.01 | 2.48 2.48", "Al2 | 1.32 -1.19 1.63 | -0.02 0.01 -0.04 | 0.00 0.01 | 2.51 2.51", "N3 | 1.44 -1.26 -1.49 | 0.04 -0.03 0.03 | 0.00 0.04 | -2.28 -2.36", "N4 | -2.04 -1.25 -1.50 | -0.06 -0.07 -0.03 | 0.00 0.02 | -2.32 -2.37", "N5 | -0.30 1.76 -1.49 | 0.03 0.09 -0.02 | 0.00 0.02 | -2.32 -2.37", "N6 | -0.29 -0.25 -3.79 | 0.00 0.00 0.00 | 0.00 0.02 | -2.47 -2.50", "Al3 | 2.89 -0.26 -0.80 | -0.02 -0.01 0.01 | 0.00 0.01 | 2.48 2.48", "Al4 | 1.30 -3.02 -0.81 | 0.00 0.02 0.01 | 0.00 0.01 | 2.48 2.48"]}, "curves_in_HSE06": {"columns": "x | Q in u½Å | the cell's energy in eV above its own minimum, of Zr_Al–N_i(0) | of Zr_Al–N_i(-1). Brackets mark a point that the curve leaves out, as one charge's electrons are changing their state there or before it, and a dash one that wasn't obtained.", "points": ["-2.15 | -3.72 | 2.597 | –", "-1.58 | -2.73 | 1.399 | –", "-1.03 | -1.79 | 0.602 | (1.551)", "-0.50 | -0.87 | 0.142 | (1.036)", "0.00 | 0.00 | 0.000 | 0.495", "0.25 | 0.43 | 0.035 | 0.284", "0.50 | 0.87 | 0.137 | 0.128", "0.75 | 1.30 | 0.308 | 0.032", "1.00 | 1.73 | 0.543 | 0.000", "1.52 | 2.63 | 1.236 | 0.142", "2.07 | 3.58 | 2.243 | 0.599", "2.63 | 4.57 | 3.564 | 1.395", "3.24 | 5.61 | 5.258 | 2.592"]}, "host_crystal": {"primitive_cell_Å": ["3.1071 0.0000 0.0000", "-1.5536 2.6908 0.0000", "0.0000 0.0000 4.9789"], "supercell_matrix": [[-4, 0, 0], [1, -2, 2], [2, 5, 0]], "nearest_image_Å": 12.4, "means_over_directions_in_r²SCAN": {"optical_permittivity": 4.24, "static_permittivity": 8.23, "mean_longitudinal_optical_phonon_meV": 113}, "masses_of_one_band_and_valley_in_HSE06": {"electron": {"density_of_states": 0.3, "harmonic_mean": 0.3}, "hole": {"density_of_states": 1.6, "harmonic_mean": 0.64}}}, "notes_on_the_results": {"notes_with_values_in_HSE06_unless_they_name_another_method": ["This Zr_Al–N_i(-1) lies 0.03 eV above the lowest that was found at that charge. The level between the two charges' lowest states is at 5.37 eV from the valence band's edge.", "Zr_Al–N_i(-1) is never the lowest charge (a negative U), by at least 1.02 eV: 0 and -2 are equal at 4.35 eV from the valence band's edge.", "When the lowest Zr_Al–N_i(-1) was given a hole, it relaxed to a state 0.20 eV above the lowest Zr_Al–N_i(0)."]}, "run_times": ["HSE06 relaxation and search for lower electronic states in our DFT code, 4 runs (161 atoms): 16 to 35 s each on one H100.", "HSE06 in our DFT code: both charges' relaxations, the points of both curves, and the searches for lower electronic states (161 atoms): 153 s on one H100.", "HSE06 relaxation of the perfect supercell, and band edges in the primitive cell, in our DFT code (160 atoms): 16 s on one H200.", "HSE06 electron–phonon couplings with the band edges in our DFT code (161 atoms): 86 s on one H100.", "DD-r²SCAN in our DFT code: both charges' relaxations, the points of both curves, and the searches for lower electronic states (161 atoms): 177 s on one H100.", "DD-r²SCAN relaxation of the perfect supercell, and band edges in the primitive cell, in our DFT code (160 atoms): 17 s on one H200.", "HISS in our DFT code: both charges' relaxations, the points of both curves, and the searches for lower electronic states (161 atoms): 163 s on one H100.", "HISS relaxation of the perfect supercell, and band edges in the primitive cell, in our DFT code (160 atoms): 34 s on one H200.", "r²SCAN in our DFT code: both charges' relaxations, the points of both curves, and the searches for lower electronic states (161 atoms): 466 s on 32 vCPUs (AMD EPYC 9755).", "r²SCAN relaxation of the perfect supercell, and band edges in the primitive cell, in our DFT code (160 atoms): 12 s on one H200."]}